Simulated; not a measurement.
{"material": "amorphous Ta₇₇Si₂₃", "nominal_atomic_percent": {"Si": 23.0, "Ta": 77.0}, "how_its_cells_were_made": "The learned potential PET-MAD-S 1.6 cooled 6 melts of about 100 atoms (starting temperature 3300 to 3700 K) at 36 to 40 K/ps, with its pressure corrected to DFT's, to 45% of their starting temperature, and then to 300 K in a few ps. VASP, in r²SCAN at one k-point, without spin, then relaxed each glass's atoms and volume at 0 K. So fast a quench leaves more disorder than a real glass has, and the composition may really crystallise or unmix.", "cells": 6, "density": {"method": "The volume that VASP's r²SCAN gave after the learned potential's quench.", "known_error": "Against 31 measured amorphous metals it was 3% high on average, and its root-mean-square error in a change was 9%.", "g_per_cm3": 14.0}, "resistivity": {"method": "Calculated by the Kubo–Greenwood formula, in r²SCAN without spin, by our plane-wave PAW DFT code, at 500 eV on a shifted 3×3×3 mesh. The formula's delta function is broadened to a half-width of 0.1 eV at 1/e of its height. The cells' conductivities are averaged over the axes and then over the cells. The structure is VASP's relaxed one, with no thermal motion, so the temperature enters only by the Fermi function. Spin–orbit coupling, localisation beyond the cell, and a real sample's impurities, voids and surfaces are left out.", "known_error": "It narrowly missed our bar on 93 measured amorphous metals with under 40% of Mn, Fe and Co. It was about 10% low on average, and the root-mean-square error of the logarithm was 26% (32% among films), against 53% for one constant. By a split made afterwards, the 71 that are based on transition metals give 21% against 28%, with 83% of clearly different pairs in the right order, where our bar is 85%. All ten that measure over 300 µΩ cm came out at 0.4 to 0.7 of that. Only one of the 93 held nitrogen, and none was a boride or phosphide of an early transition metal.", "numerical_tests": "In tests on other cells, a 4×4×4 mesh moved seven resistivities by −2 to +7%. In PBEsol, 200 atoms moved three glasses' by about 1%, and raised a better conductor's by 19%. Our own sum on VASP's matrix elements agreed within 3% in three cells, in r²SCAN and PBEsol.", "cautions": ["Some of these results are doubtful; see the notes after them."], "at_300_k_microohm_cm": 183.0, "its_standard_error_over_the_cells": 3.0, "by_cell_microohm_cm": {"1": 183.0, "2": 168.0, "3": 183.0, "4": 184.0, "5": 191.0, "6": 190.0}, "at_other_broadenings_microohm_cm": {"0.05 eV": 193.0, "0.2 eV": 178.0, "0.4 eV": 173.0}, "notes_on_the_results": {"cautions": ["In cells 1 and 6, the program found no broadening at which the conductivity is level at 300 K.", "Among the checked alloys that were calculated at 100 to 200 µΩ cm, one constant did as well as this method (22%), so a small difference from another such alloy may not be real."]}}, "thermal_conductivity": {"method": "The electrons' part is from the same Kubo–Greenwood sums, in r²SCAN without spin, by our plane-wave PAW DFT code. The vibrations' part is by the harmonic theory of Allen and Feldman, in r²SCAN without spin, by our plane-wave PAW DFT code. That relaxed the atoms of cells 1 and 2 again, and found the force constants by perturbation theory, at 500 eV and Γ with the levels smeared by 0.2 eV. They were interpolated to 4×4×4 wavevectors, and the theory's delta function was given a standard deviation of 0.45 to 0.46 meV. The structure is frozen at every temperature. Anharmonicity and the long free paths of sound waves are left out.", "known_error": "It failed our check on 17 totals from laboratories, with a root-mean-square error of the logarithm of 44%, against 42% for a guess from one resistivity for all. Without one paper's three Fe–Sn films, whose values are indirect, those are 27 and 39%. By a split made afterwards, the seven non-magnetic ones, all bulk glasses of Zr or Pd, give 9 and 15%, but are too few to judge by. The electrons' part has the resistivity's error. In five non-magnetic glasses the vibrations' part was 0.4 to 0.8 of what the measured total leaves after the Wiedemann–Franz law. Only room temperature was compared.", "total_at_300_k_w_per_m_k": 4.47, "electrons_part_at_300_k_w_per_m_k": 4.01, "their_lorenz_number_v2_per_k2": 2.44e-08, "vibrations_part_at_300_k_w_per_m_k": 0.46, "total_by_temperature_w_per_m_k": {"100 K": 1.73, "150 K": 2.43, "200 K": 3.12, "250 K": 3.79, "300 K": 4.47, "400 K": 5.85, "500 K": 7.26, "600 K": 8.69}}, "thermopower": {"method": "The same Kubo–Greenwood sums, in r²SCAN without spin, by our plane-wave PAW DFT code.", "known_error": "It isn't converged in the mesh or the broadening, and halving or doubling that flipped its sign in about a third of 270 alloys. In three papers' nine glasses, eight of them based on Ca or Ga, its sign was right, and its root-mean-square error was 4 µV/K, against 6 for guessing zero. It didn't follow their changes with composition.", "at_300_k_microvolt_per_k": 1.3, "its_standard_error_over_the_cells": 1.0, "at_other_broadenings_microvolt_per_k": {"0.05 eV": 4.3, "0.2 eV": 1.5}}, "density_of_states": {"method": "Our sums over the same levels, in r²SCAN without spin, by our plane-wave PAW DFT code, each broadened by exp(−x²/s²) with s = 0.15 eV, and counting both spins.", "known_error": "It wasn't checked against measurements. A measured Sommerfeld coefficient is larger than the bare one, by the electrons' coupling to vibrations and spins.", "at_the_fermi_level_per_ev_and_atom": 0.61, "bare_sommerfeld_coefficient_mj_per_k2_and_mole_of_atoms": 1.4, "by_depth_below_the_fermi_level_per_ev_and_atom": {"0.5 eV": 0.77, "1 eV": 0.92, "1.5 eV": 1.04, "2 eV": 1.02, "2.5 eV": 0.89, "3 eV": 0.75, "3.5 eV": 0.65, "4 eV": 0.53, "4.5 eV": 0.44, "5 eV": 0.39, "5.5 eV": 0.36, "6 eV": 0.33, "6.5 eV": 0.2, "7 eV": 0.01, "7.5 eV": 0.0, "8 eV": 0.04}}, "thermodynamics": {"method": "Our harmonic sums over the modes of cells 1 and 2, in r²SCAN without spin, by our plane-wave PAW DFT code, at constant volume and with no part for electrons or spins.", "known_error": "They weren't checked against measurements. They leave out anharmonicity, expansion, the glass transition and the configurational entropy.", "heat_capacity_j_per_g_k": {"100 K": 0.109, "150 K": 0.133, "200 K": 0.146, "250 K": 0.154, "300 K": 0.159, "400 K": 0.164, "500 K": 0.166, "600 K": 0.168}, "vibrational_entropy_at_300_k_j_per_k_and_mole_of_atoms": 35.1, "zero_point_energy_mev_per_atom": 32.5}, "run_times": ["r²SCAN ground state and Kubo–Greenwood sums in our DFT code, 6 runs (99 to 101 atoms): 233 to 285 s each on 16 vCPUs (AMD EPYC).", "r²SCAN relaxation, perturbation theory and Allen–Feldman sums in our DFT code, 2 runs (99 to 101 atoms): 709 to 762 s each on 16 vCPUs (AMD EPYC)."]}